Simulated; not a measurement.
{"formula": "TmRu2Ge2", "space_group": "I4/mmm", "property": "Bader charges", "method": {"name": "r²SCAN, with Bader's analysis of the density", "program": "our DFT code", "known_error": "In our tests on ten compounds of lanthanides with 4f in the core, our DFT code's charge on the lanthanide was 0.03 to 0.08 e higher than VASP's, and no other element's differed by more."}, "notes": ["A Bader charge is not an oxidation state: in a salt it's usually smaller, and in an alloy it also counts how the atoms share the space.", "Our own script averages the atoms' charges, and gives any maximum of the density on a bond between two like atoms of a non-metal or metalloid to those atoms.", "Electrons between the atoms, as in an electride, count as an atom's unless the density has a maximum there.", "The remaining notes are on the crystal's structure and ground state.", "Tm is calculated as trivalent, with its 4f electrons held in the core, so their moment and levels are left out. Its PAW file is pslibrary's, regenerated with an added f projector that was set by agreement with VASP."], "structure": {"cell": {"a": 4.226, "c": 9.698}, "sites": [["Tm", "2a", 0, 0, 0], ["Ru", "4d", 0, 0.5, 0.25], ["Ge", "4e", 0, 0, 0.3701]], "relaxed_in": "r²SCAN", "starting_structure": "a calculated one from the Materials Project"}, "values": {"mean_charges_e": {"Tm": 1.74, "Ru": -0.68, "Ge": -0.19}, "mean_basin_volumes_Å3": {"Tm": 15.7, "Ru": 18.9, "Ge": 16.5}}, "ground_state": {"method": "r²SCAN", "program": "our DFT code", "energy_above_hull_meV_per_atom": 0, "magnetic_order_without_4f_moments": "none"}, "run_times": {"this_property": ["Our DFT code, r²SCAN single point with Bader charges (5 atoms, 1,125 k-points): 17 s on 4 vCPUs (AMD EPYC)."]}}